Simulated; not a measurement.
{"formula": "Ca6GaGe2", "space_group": "Immm", "property": "relaxed structure and formation energy", "method": {"name": "r²SCAN", "program": "dft", "known_error": "On alloys and other crystals with few anions or none in our tests, it missed measured formation enthalpies by 0.05 eV per atom and volumes by 1.5% on average. Its competing phases and elements may have used any of our builds. Put on one zero, their energies agreed within 0.13 meV per atom in nine of ten, but about one magnetic run in fifty ended in another state."}, "notes": ["A learned potential took the relaxation's first steps, and DFT finished it. No distortion of lower symmetry was looked for, except any that an order of spins or orbitals brings, so the crystal may be unstable against one.", "The hull is built from a list of measured and predicted phases of these elements, in the same method. Most of those were relaxed by a learned potential and then loosely by DFT, which in a few left the potential's cell as it was.", "The states at the Fermi level are averaged over about 0.1 eV.", "A label such as Ca1 counts that element's sites, in the structure's order.", "The formation energy is relative to fcc Ca, α-Ga and diamond Ge.", "Our list of phases has no other structure of this formula, so none was compared."], "caution": "Some of these results are doubtful; see the notes after them.", "structure": {"cell": {"a": 9.824, "b": 9.945, "c": 10.785}, "sites": [["Ca", "8l", 0, 0.1917, 0.2485], ["Ca", "8m", 0.3114, 0, 0.3354], ["Ca", "8n", 0.2758, 0.1774, 0], ["Ga", "2a", 0, 0, 0], ["Ga", "2c", 0.5, 0.5, 0], ["Ge", "4g", 0, 0.3299, 0], ["Ge", "4j", 0.5, 0, 0.1184]], "relaxed_in": "r²SCAN", "before_relaxation": {"source": "a calculated one from the Alexandria database", "space_group": "Immm", "cell": {"a": 9.823, "b": 10.106, "c": 10.802}, "sites": [["Ca", "8l", 0, 0.1903, 0.248], ["Ca", "8m", 0.312, 0, 0.3373], ["Ca", "8n", 0.2736, 0.1761, 0], ["Ga", "2a", 0, 0, 0], ["Ga", "2c", 0.5, 0.5, 0], ["Ge", "4g", 0, 0.3265, 0], ["Ge", "4j", 0.5, 0, 0.119]]}}, "values": {"formation_energy_eV_per_atom": -0.522, "energy_above_hull_meV_per_atom": 96, "cohesive_energy_eV_per_atom": 3.09, "band_gap_eV": 0.0, "states_at_fermi_level_per_eV_per_atom": 0.5, "unenhanced_sommerfeld_coefficient_mJ_per_K2_per_mol_of_atoms": 1.18, "density_g_per_cm3": 2.87, "volume_Å3_per_atom": 29.27, "magnetic_order": "ferromagnetic", "kind_of_order_is_decided_in_this_method": false, "net_moment_μB_per_formula_unit": 1.53, "dimensions_of_bonding": 3, "is_polar": false, "nearest_neighbours_Å": {"Ge–Ge": 2.55, "Ca–Ge": 2.98, "Ca–Ga": 3.23}, "neighbours": {"Ca1": "2 Ge at 3.01 and 3.39 Å, 2 Ga at 3.29 and 3.32 Å and 9 Ca at 3.70 to 3.81 Å", "Ca2": "3 Ge (1 at 2.98 and 2 at 3.07 Å), 1 Ga at 3.54 Å and 8 Ca at 3.55 to 3.77 Å", "Ca3": "3 Ge at 3.10 Å, 1 Ga at 3.23 Å and 7 Ca at 3.53 to 3.81 Å", "Ga1": "8 Ca (4 at 3.23 and 4 at 3.29 Å) and 2 Ge at 3.28 Å", "Ga2": "8 Ca (4 at 3.32 and 4 at 3.54 Å)", "Ge1": "8 Ca (2 at 3.01, 4 at 3.07 and 2 at 3.10 Å) and 1 Ga at 3.28 Å", "Ge2": "1 Ge at 2.55 Å and 8 Ca (2 at 2.98, 4 at 3.10 and 2 at 3.39 Å)"}, "lowest_mixture_of_other_formulas": [{"formula": "Ca2Ge", "space_group": "Pnma", "share_of_atoms": 0.667, "formation_energy_eV_per_atom": -0.723, "structure_is_from": "the Materials Project"}, {"formula": "Ca28Ga11", "space_group": "Imm2", "share_of_atoms": 0.241, "formation_energy_eV_per_atom": -0.362, "structure_is_from": "the Materials Project"}, {"formula": "Ca8Ga7", "space_group": "P2_13", "share_of_atoms": 0.093, "formation_energy_eV_per_atom": -0.519, "structure_is_by_analogy": true}], "energy_above_that_mixture_meV_per_atom": 96}, "notes_on_the_results": {"notes": ["The magnetic order is undecided, since a rougher run with opposed spins, which are slight within the atomic spheres, ended near or below parallel spins and wasn't followed up. DFT often gives a metal weak moments that the real one lacks, so this one's may not be real."]}, "run_times": {"relaxation_and_ground_state": ["The learned potential PET-MAD, first guess at the structure, which DFT may not use (18 atoms): 9 s on 4 vCPUs (Intel Xeon).", "r²SCAN single point, 2 runs (18 atoms): 37 s (72 k-points, light settings) and 60 s (3×3×3 k-mesh, spin-polarised) on 4 vCPUs (Intel Xeon).", "r²SCAN single point, 11 runs (18 atoms): from 15 s (72 k-points, spin-polarised, light settings) to 3.1 min (192 k-points, spin-polarised) on 16 vCPUs (Intel Xeon), summing to 8.9 min.", "r²SCAN relaxation, 3 runs (18 atoms): from 31 s (192 k-points, 4 steps) to 56 s (72 k-points, spin-polarised, 5 steps) on 16 vCPUs (Intel Xeon), summing to 2.0 min.", "r²SCAN single point with band energies (18 atoms, 192 k-points, bands at 90 k-points, spin-polarised): 90 s on 16 vCPUs (Intel Xeon).", "Together these used 3.4 vCPU-hours."]}}